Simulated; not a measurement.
{"material": "amorphous Ga₀.₆Zn₀.₄O₁.₃ on Si", "family": "amorphous insulators on silicon, germanium and other cubic channels", "design": {"channel": "Si", "host": "Ga", "guest": "Zn", "share": 0.4, "nitrogen": 0}, "what": "one periodic stack of amorphous Ga₀.₆Zn₀.₄O₁.₃ and Si(001), with two interfaces", "formula": "Ga36Zn24O94Si88", "method": "A stack is periodic, with two abrupt interfaces on Si(001), and has no native oxide, interlayer, hydrogen or fixed charge. The insulator has just enough extra anions to take the electrons of the faces' cut bonds. The insulator was melted and quenched between the faces by the learned potential PET-MAD, with every mass set to 25 u, under restraints that keep the channel whole, its back bonds free of anions, the anions apart and the film unpolarised. Then r²SCAN relaxed it for up to about eight steps at one k-point, with the channel's inner planes held, and lined up the two sides by the potentials at their atoms. The insulator's edges are medians over 6 cells of the glass alone, which PET-MAD quenched and r²SCAN relaxed. They are from PBE0 with 1/ε∞ of exact exchange, in one snapshot of PET-MAD's zero-point and 300 K vibrations. The channel's edges are HSE06's at r²SCAN's lattice, with the valence edge raised as spin–orbit coupling raises r²SCAN's. The code is our DFT code, but for the channel's lattice and spin–orbit shift and the glass's ε∞, which are VASP's.", "check_against_measurements": {"summary": "This method failed its check, against internal photoemission from one group on 12 channels and photoemission from seven groups on silicon. Between channels, a change in the insulator's conduction edge over the channel's valence edge was 0.68 eV off (root mean square), where 0.5 was allowed and predicting no change gives 0.70. A change of insulator was 0.69 eV off for electrons, against 0.64, and 0.87 for holes, against 0.92. Without silica, both were about twice as far off as predicting no change. Against internal photoemission, the conduction edges of insulators other than silica lay 0.5 eV too low on silicon, on average, and 0.5 eV too high on germanium. Barriers for holes were 0.7 eV too high on average, and Al₂O₃'s and HfO₂'s on silicon 0.9 to 2.3 eV too high. Nine of the alloy channels weren't compared, SiGe among them. The channel's gap, which the barrier for electrons subtracts, is unchecked, as are the density, the permittivity and the bonds.", "properties": {}}, "caveats": ["The potential feels no long-range field, and it sets where the ions near the interface end up, and so the interface's dipole. Melting eight pairs again in r²SCAN moved their mean barriers by up to 0.7 eV, and the standard errors leave that out.", "A stack has a gap if r²SCAN gives it over 0.3 eV at its one k-point. The others are averaged in, and the mean is unsound if they are the majority.", "By our own rule, a cell is partly crystallised if its cations' strongest Bragg peak is over half a perfect crystal's. Glassy ones have 0.15 to 0.4 of it, and some lie between.", "The hybrid's gaps of these glasses can miss those of real films by about 2 eV either way. Silica's is 9.9 eV against a measured 8.9 (Afanas'ev and Stesmans, 2000)."], "this_stack": {"electron_barrier_ev": -0.531, "hole_barrier_ev": 3.569, "r2scan_gap_at_one_k_point_ev": 0.542}, "mean_of_all_stacks": {"electron_barrier_ev": null, "hole_barrier_ev": null, "percent_with_a_gap": 30.0}, "partly_crystallised": false, "strongest_bragg_peak_of_the_cations": 0.309, "mean_atom_of_the_channel_faces": {"bonds_to_insulator_anions": 2.125, "bonds_to_insulator_cations": 0.0, "bonds_along_the_face": 0.0, "share_with_under_four_bonds": 0.0}, "largest_force_left_ev_angstrom": 0.149, "quench_ps": 15.0, "structure_from_learned_potential": {"lattice_angstrom": [[10.88, 0.0, 0.0], [0.0, 10.88, 0.0], [0.0, 0.0, 32.725]], "sites_fractional": [["Si", 0.0254, 0.0383, 0.4153], ["Si", 0.2486, 0.227, 0.4182], ["Si", 0.0185, 0.5207, 0.4148], ["Si", 0.2198, 0.7353, 0.4145], ["Si", 0.5332, 0.0126, 0.4186], ["Si", 0.7425, 0.2275, 0.4139], ["Si", 0.5615, 0.505, 0.4183], ["Si", 0.7455, 0.7344, 0.4188], ["Si", 0.1343, 0.3742, 0.3781], ["Si", 0.3826, 0.1158, 0.3763], ["Si", 0.12, 0.8833, 0.3766], ["Si", 0.3582, 0.6325, 0.3724], ["Si", 0.6425, 0.3728, 0.3716], ["Si", 0.8799, 0.1252, 0.3722], ["Si", 0.6352, 0.8729, 0.3763], ["Si", 0.8813, 0.6299, 0.3745], ["Si", 0.0038, 0.2568, 0.3334], ["Si", 0.2522, 0.999, 0.3336], ["Si", 0.0021, 0.7564, 0.333], ["Si", 0.2473, 0.4968, 0.3318], ["Si", 0.5011, 0.2499, 0.3337], ["Si", 0.7527, 0.9983, 0.3323], ["Si", 0.5005, 0.7533, 0.334], ["Si", 0.7583, 0.5047, 0.3315], ["Si", 0.125, 0.125, 0.2909], ["Si", 0.375, 0.375, 0.2909], ["Si", 0.125, 0.625, 0.2909], ["Si", 0.375, 0.875, 0.2909], ["Si", 0.625, 0.125, 0.2909], ["Si", 0.875, 0.375, 0.2909], ["Si", 0.625, 0.625, 0.2909], ["Si", 0.875, 0.875, 0.2909], ["Si", 0.0, 0.0, 0.2493], ["Si", 0.25, 0.25, 0.2493], ["Si", 0.0, 0.5, 0.2493], ["Si", 0.25, 0.75, 0.2493], ["Si", 0.5, 0.0, 0.2493], ["Si", 0.75, 0.25, 0.2493], ["Si", 0.5, 0.5, 0.2493], ["Si", 0.75, 0.75, 0.2493], ["Si", 0.125, 0.375, 0.2078], ["Si", 0.375, 0.125, 0.2078], ["Si", 0.125, 0.875, 0.2078], ["Si", 0.375, 0.625, 0.2078], ["Si", 0.625, 0.375, 0.2078], ["Si", 0.875, 0.125, 0.2078], ["Si", 0.625, 0.875, 0.2078], ["Si", 0.875, 0.625, 0.2078], ["Si", 0.0, 0.25, 0.1662], ["Si", 0.25, 0.0, 0.1662], ["Si", 0.0, 0.75, 0.1662], ["Si", 0.25, 0.5, 0.1662], ["Si", 0.5, 0.25, 0.1662], ["Si", 0.75, 0.0, 0.1662], ["Si", 0.5, 0.75, 0.1662], ["Si", 0.75, 0.5, 0.1662], ["Si", 0.125, 0.125, 0.1247], ["Si", 0.375, 0.375, 0.1247], ["Si", 0.125, 0.625, 0.1247], ["Si", 0.375, 0.875, 0.1247], ["Si", 0.625, 0.125, 0.1247], ["Si", 0.875, 0.375, 0.1247], ["Si", 0.625, 0.625, 0.1247], ["Si", 0.875, 0.875, 0.1247], ["Si", 0.0038, 0.9963, 0.0821], ["Si", 0.2504, 0.2504, 0.081], ["Si", 0.997, 0.505, 0.0836], ["Si", 0.2466, 0.7539, 0.0807], ["Si", 0.4986, 0.9987, 0.0825], ["Si", 0.7474, 0.2503, 0.0859], ["Si", 0.4958, 0.5027, 0.0808], ["Si", 0.7497, 0.7496, 0.0811], ["Si", 0.1232, 0.3842, 0.0417], ["Si", 0.3727, 0.1184, 0.0391], ["Si", 0.1207, 0.8746, 0.0359], ["Si", 0.3692, 0.6291, 0.0369], ["Si", 0.6249, 0.3687, 0.0434], ["Si", 0.8706, 0.125, 0.0456], ["Si", 0.6212, 0.8732, 0.0392], ["Si", 0.879, 0.6288, 0.0393], ["Si", 0.9787, 0.2667, 0.0063], ["Si", 0.2741, 0.9796, 0.991], ["Si", 0.0006, 0.738, 0.9824], ["Si", 0.2121, 0.5321, 0.996], ["Si", 0.5211, 0.2248, 0.0004], ["Si", 0.7297, 0.0244, 0.0022], ["Si", 0.4816, 0.7693, 0.9942], ["Si", 0.7746, 0.4678, 0.0033], ["Ga", 0.4362, 0.7164, 0.5859], ["Zn", 0.5789, 0.2806, 0.5601], ["O", 0.0358, 0.1834, 0.9692], ["O", 0.6163, 0.1522, 0.696], ["O", 0.1119, 0.5716, 0.6702], ["O", 0.88, 0.3672, 0.9886], ["Zn", 0.4939, 0.4896, 0.849], ["O", 0.5933, 0.1051, 0.7785], ["O", 0.3456, 0.8719, 0.7842], ["Ga", 0.1303, 0.0158, 0.6265], ["O", 0.4235, 0.553, 0.4101], ["O", 0.629, 0.4998, 0.812], ["O", 0.8756, 0.6529, 0.6137], ["O", 0.0312, 0.2142, 0.7452], ["O", 0.0486, 0.8536, 0.9505], ["O", 0.7492, 0.1851, 0.6036], ["Ga", 0.8726, 0.2272, 0.7238], ["Zn", 0.9316, 0.8076, 0.6364], ["O", 0.7798, 0.3279, 0.7576], ["O", 0.1341, 0.4643, 0.8277], ["Zn", 0.1068, 0.356, 0.7779], ["Zn", 0.3609, 0.2088, 0.6432], ["O", 0.6774, 0.7446, 0.6679], ["Zn", 0.1196, 0.7906, 0.9011], ["O", 0.879, 0.6998, 0.9547], ["O", 0.5731, 0.8799, 0.8312], ["O", 0.1609, 0.9164, 0.8633], ["O", 0.8771, 0.554, 0.812], ["Zn", 0.8048, 0.3481, 0.6275], ["Ga", 0.3624, 0.4125, 0.7147], ["Ga", 0.8583, 0.707, 0.8997], ["O", 0.7784, 0.7902, 0.4652], ["O", 0.1513, 0.6101, 0.5849], ["Ga", 0.622, 0.1436, 0.6404], ["Zn", 0.3091, 0.2319, 0.5206], ["O", 0.7149, 0.8705, 0.7543], ["Ga", 0.183, 0.8315, 0.7714], ["Ga", 0.6547, 0.8854, 0.5926], ["O", 0.9626, 0.1148, 0.8948], ["O", 0.5563, 0.4233, 0.4599], ["O", 0.6075, 0.7202, 0.59], ["O", 0.2593, 0.465, 0.9554], ["O", 0.2942, 0.2668, 0.6933], ["O", 0.2554, 0.4766, 0.7524], ["O", 0.3821, 0.3778, 0.8217], ["O", 0.0834, 0.8669, 0.6049], ["Ga", 0.287, 0.4796, 0.5549], ["O", 0.0072, 0.4734, 0.7408], ["O", 0.397, 0.1, 0.8523], ["O", 0.3264, 0.2606, 0.4598], ["Zn", 0.1545, 0.1731, 0.7061], ["O", 0.2358, 0.5614, 0.5063], ["Zn", 0.9169, 0.8712, 0.4977], ["O", 0.0281, 0.1236, 0.5939], ["Zn", 0.1143, 0.2122, 0.9182], ["Zn", 0.7338, 0.9718, 0.9067], ["Zn", 0.608, 0.2668, 0.7532], ["O", 0.5157, 0.9517, 0.4645], ["Zn", 0.5083, 0.2528, 0.4668], ["O", 0.2417, 0.7666, 0.7196], ["Ga", 0.5899, 0.5505, 0.7593], ["Zn", 0.1391, 0.6085, 0.7284], ["O", 0.5451, 0.7203, 0.9521], ["O", 0.5084, 0.6568, 0.5065], ["O", 0.5016, 0.6952, 0.7598], ["Ga", 0.65, 0.0166, 0.731], ["Ga", 0.9902, 0.555, 0.5895], ["O", 0.7429, 0.5938, 0.7366], ["O", 0.4357, 0.3908, 0.5344], ["Ga", 0.8305, 0.1719, 0.8587], ["O", 0.0644, 0.9471, 0.7629], ["Ga", 0.6049, 0.5798, 0.9296], ["Ga", 0.4943, 0.0302, 0.5182], ["O", 0.2961, 0.0458, 0.6357], ["O", 0.3442, 0.0712, 0.535], ["O", 0.8333, 0.8587, 0.8717], ["Zn", 0.0152, 0.4353, 0.6789], ["Ga", 0.8646, 0.0666, 0.5844], ["Ga", 0.4014, 0.8068, 0.7313], ["O", 0.9463, 0.2709, 0.5236], ["Zn", 0.2853, 0.0176, 0.8903], ["O", 0.1234, 0.6836, 0.7885], ["O", 0.809, 0.2602, 0.4588], ["O", 0.7054, 0.43, 0.5297], ["Ga", 0.0346, 0.5989, 0.8275], ["Ga", 0.0463, 0.2811, 0.5706], ["Zn", 0.2644, 0.6181, 0.6461], ["Ga", 0.7103, 0.6332, 0.6285], ["O", 0.8963, 0.3115, 0.6764], ["O", 0.3934, 0.5531, 0.5917], ["Ga", 0.4181, 0.9297, 0.651], ["Zn", 0.9779, 0.0202, 0.9508], ["O", 0.8557, 0.0215, 0.5298], ["Ga", 0.8606, 0.4145, 0.5059], ["Ga", 0.5575, 0.4933, 0.5118], ["Zn", 0.7583, 0.904, 0.8141], ["Ga", 0.8526, 0.4833, 0.7603], ["O", 0.2616, 0.2771, 0.8963], ["O", 0.1131, 0.6339, 0.4343], ["O", 0.5554, 0.9928, 0.6228], ["O", 0.8298, 0.0628, 0.7214], ["O", 0.0547, 0.7665, 0.5161], ["Ga", 0.3429, 0.696, 0.4977], ["Zn", 0.5005, 0.4506, 0.6313], ["Ga", 0.3022, 0.2438, 0.8418], ["O", 0.9539, 0.0122, 0.4592], ["Zn", 0.0463, 0.0999, 0.794], ["O", 0.626, 0.1228, 0.9864], ["Ga", 0.7625, 0.4818, 0.8472], ["O", 0.6753, 0.47, 0.6268], ["Zn", 0.6163, 0.8033, 0.4931], ["O", 0.7255, 0.604, 0.8864], ["O", 0.5965, 0.9109, 0.54], ["Ga", 0.546, 0.0517, 0.831], ["O", 0.3893, 0.5107, 0.6711], ["O", 0.9714, 0.3931, 0.6047], ["O", 0.8123, 0.9235, 0.6085], ["O", 0.5829, 0.1757, 0.5136], ["O", 0.6468, 0.6236, 0.4301], ["O", 0.9623, 0.4882, 0.4611], ["O", 0.8001, 0.98, 0.9597], ["O", 0.2036, 0.3294, 0.5583], ["O", 0.82, 0.3339, 0.8604], ["Ga", 0.154, 0.7727, 0.5643], ["Ga", 0.0671, 0.6019, 0.4962], ["Zn", 0.9903, 0.9646, 0.8607], ["O", 0.0125, 0.6683, 0.8777], ["O", 0.3205, 0.7803, 0.5475], ["O", 0.0721, 0.0381, 0.679], ["O", 0.9584, 0.5319, 0.534], ["O", 0.3648, 0.779, 0.6329], ["Ga", 0.8853, 0.141, 0.4915], ["O", 0.3774, 0.8723, 0.9804], ["O", 0.6969, 0.4937, 0.9632], ["O", 0.487, 0.4795, 0.9058], ["Ga", 0.762, 0.7546, 0.7151], ["O", 0.5188, 0.4102, 0.7379], ["O", 0.8853, 0.0558, 0.8185], ["Ga", 0.9665, 0.9597, 0.7164], ["O", 0.678, 0.0883, 0.8674], ["O", 0.2374, 0.0374, 0.946], ["Ga", 0.3702, 0.3735, 0.929], ["O", 0.3828, 0.6336, 0.8329], ["O", 0.297, 0.782, 0.4539], ["O", 0.4621, 0.2712, 0.9585], ["O", 0.1722, 0.21, 0.8096], ["Ga", 0.2835, 0.516, 0.8075], ["O", 0.1322, 0.1359, 0.43], ["O", 0.4828, 0.9267, 0.7037], ["O", 0.1135, 0.6358, 0.9784], ["O", 0.6179, 0.1426, 0.4273], ["O", 0.9179, 0.8096, 0.6963], ["Ga", 0.4574, 0.7706, 0.8118], ["O", 0.5092, 0.2624, 0.6176]]}, "structure_after_r2scan": {"lattice_angstrom": [[10.88, 0.0, 0.0], [0.0, 10.88, 0.0], [0.0, 0.0, 32.725]], "sites_fractional": [["Si", 0.0219, 0.0391, 0.4157], ["Si", 0.2456, 0.2261, 0.4184], ["Si", 0.0166, 0.5206, 0.4146], ["Si", 0.2175, 0.7359, 0.415], ["Si", 0.5307, 0.0133, 0.4182], ["Si", 0.7385, 0.2285, 0.4141], ["Si", 0.5583, 0.5035, 0.4191], ["Si", 0.7413, 0.7342, 0.4187], ["Si", 0.1337, 0.3741, 0.3782], ["Si", 0.38, 0.1161, 0.3764], ["Si", 0.1183, 0.8841, 0.3769], ["Si", 0.3562, 0.6323, 0.3729], ["Si", 0.6398, 0.3731, 0.3716], ["Si", 0.8777, 0.1266, 0.3723], ["Si", 0.6326, 0.8731, 0.3761], ["Si", 0.8791, 0.6302, 0.3746], ["Si", 0.0037, 0.2568, 0.3332], ["Si", 0.2512, 0.9988, 0.3333], ["Si", 0.0016, 0.7556, 0.3328], ["Si", 0.2472, 0.497, 0.3317], ["Si", 0.4999, 0.2487, 0.3336], ["Si", 0.7519, 0.9981, 0.3323], ["Si", 0.4988, 0.7513, 0.3341], ["Si", 0.7569, 0.5046, 0.3315], ["Si", 0.125, 0.125, 0.2909], ["Si", 0.375, 0.375, 0.2909], ["Si", 0.125, 0.625, 0.2909], ["Si", 0.375, 0.875, 0.2909], ["Si", 0.625, 0.125, 0.2909], ["Si", 0.875, 0.375, 0.2909], ["Si", 0.625, 0.625, 0.2909], ["Si", 0.875, 0.875, 0.2909], ["Si", 0.0, 0.0, 0.2493], ["Si", 0.25, 0.25, 0.2493], ["Si", 0.0, 0.5, 0.2493], ["Si", 0.25, 0.75, 0.2493], ["Si", 0.5, 0.0, 0.2493], ["Si", 0.75, 0.25, 0.2493], ["Si", 0.5, 0.5, 0.2493], ["Si", 0.75, 0.75, 0.2493], ["Si", 0.125, 0.375, 0.2078], ["Si", 0.375, 0.125, 0.2078], ["Si", 0.125, 0.875, 0.2078], ["Si", 0.375, 0.625, 0.2078], ["Si", 0.625, 0.375, 0.2078], ["Si", 0.875, 0.125, 0.2078], ["Si", 0.625, 0.875, 0.2078], ["Si", 0.875, 0.625, 0.2078], ["Si", 0.0, 0.25, 0.1662], ["Si", 0.25, 0.0, 0.1662], ["Si", 0.0, 0.75, 0.1662], ["Si", 0.25, 0.5, 0.1662], ["Si", 0.5, 0.25, 0.1662], ["Si", 0.75, 0.0, 0.1662], ["Si", 0.5, 0.75, 0.1662], ["Si", 0.75, 0.5, 0.1662], ["Si", 0.125, 0.125, 0.1247], ["Si", 0.375, 0.375, 0.1247], ["Si", 0.125, 0.625, 0.1247], ["Si", 0.375, 0.875, 0.1247], ["Si", 0.625, 0.125, 0.1247], ["Si", 0.875, 0.375, 0.1247], ["Si", 0.625, 0.625, 0.1247], ["Si", 0.875, 0.875, 0.1247], ["Si", 0.0059, 0.9951, 0.0823], ["Si", 0.25, 0.2508, 0.0818], ["Si", 0.9946, 0.5061, 0.0839], ["Si", 0.2473, 0.7532, 0.0806], ["Si", 0.4985, 0.9984, 0.0833], ["Si", 0.7483, 0.2491, 0.0864], ["Si", 0.4962, 0.5018, 0.0813], ["Si", 0.7513, 0.7472, 0.0815], ["Si", 0.1195, 0.382, 0.0433], ["Si", 0.3744, 0.1209, 0.0403], ["Si", 0.12, 0.8722, 0.0352], ["Si", 0.3688, 0.6252, 0.0368], ["Si", 0.6256, 0.3684, 0.0447], ["Si", 0.8701, 0.1214, 0.0464], ["Si", 0.62, 0.8702, 0.041], ["Si", 0.8783, 0.6279, 0.0382], ["Si", 0.9747, 0.2657, 0.0075], ["Si", 0.2766, 0.9788, 0.9951], ["Si", 0.002, 0.7352, 0.9848], ["Si", 0.2096, 0.5259, 0.9974], ["Si", 0.5249, 0.225, 0.0026], ["Si", 0.7272, 0.0196, 0.0043], ["Si", 0.4809, 0.7691, 0.9958], ["Si", 0.7727, 0.4669, 0.0048], ["Ga", 0.4222, 0.7153, 0.5887], ["Zn", 0.5959, 0.2789, 0.561], ["O", 0.0353, 0.1828, 0.9698], ["O", 0.6091, 0.1489, 0.6966], ["O", 0.1079, 0.5658, 0.6724], ["O", 0.8778, 0.3665, 0.9894], ["Zn", 0.4901, 0.4847, 0.8502], ["O", 0.5789, 0.0948, 0.7779], ["O", 0.3357, 0.8588, 0.7823], ["Ga", 0.12, 0.0133, 0.625], ["O", 0.4202, 0.5506, 0.4101], ["O", 0.6221, 0.5001, 0.8126], ["O", 0.8626, 0.6511, 0.6146], ["O", 0.0259, 0.2072, 0.7446], ["O", 0.0485, 0.8554, 0.952], ["O", 0.7347, 0.1875, 0.6023], ["Ga", 0.8657, 0.2198, 0.7234], ["Zn", 0.9202, 0.8064, 0.6364], ["O", 0.7703, 0.3182, 0.7573], ["O", 0.1291, 0.4622, 0.826], ["Zn", 0.0993, 0.3465, 0.7781], ["Zn", 0.3351, 0.218, 0.6342], ["O", 0.6661, 0.7387, 0.6709], ["Zn", 0.1095, 0.7832, 0.9035], ["O", 0.8845, 0.6949, 0.9538], ["O", 0.5579, 0.8664, 0.831], ["O", 0.1505, 0.9136, 0.8669], ["O", 0.8733, 0.5418, 0.8121], ["Zn", 0.7936, 0.3485, 0.6286], ["Ga", 0.3549, 0.4084, 0.7131], ["Ga", 0.8571, 0.7002, 0.8995], ["O", 0.7703, 0.7912, 0.4651], ["O", 0.1336, 0.6048, 0.5823], ["Ga", 0.6063, 0.1487, 0.6409], ["Zn", 0.3103, 0.24, 0.5238], ["O", 0.7076, 0.8635, 0.7559], ["Ga", 0.1762, 0.8237, 0.7661], ["Ga", 0.6422, 0.8867, 0.5925], ["O", 0.9072, 0.0814, 0.8983], ["O", 0.5542, 0.4228, 0.4607], ["O", 0.5937, 0.7223, 0.5924], ["O", 0.2498, 0.4373, 0.9595], ["O", 0.2808, 0.2717, 0.6884], ["O", 0.2486, 0.4665, 0.7528], ["O", 0.3814, 0.3654, 0.8241], ["O", 0.0729, 0.8618, 0.6052], ["Ga", 0.2695, 0.4836, 0.5573], ["O", 0.9976, 0.4586, 0.7405], ["O", 0.3852, 0.0854, 0.8527], ["O", 0.3218, 0.261, 0.4599], ["Zn", 0.145, 0.1723, 0.7023], ["O", 0.2238, 0.5608, 0.5067], ["Zn", 0.9088, 0.8723, 0.4979], ["O", 0.0154, 0.121, 0.5935], ["Zn", 0.1777, 0.2192, 0.941], ["Zn", 0.7459, 0.9744, 0.9076], ["Zn", 0.598, 0.2549, 0.7506], ["O", 0.5092, 0.9536, 0.4639], ["Zn", 0.501, 0.2541, 0.4677], ["O", 0.2443, 0.7534, 0.7161], ["Ga", 0.5836, 0.5406, 0.7586], ["Zn", 0.1208, 0.5938, 0.7309], ["O", 0.5442, 0.7225, 0.9533], ["O", 0.5003, 0.6552, 0.5054], ["O", 0.4951, 0.6847, 0.7598], ["Ga", 0.6388, 0.0077, 0.731], ["Ga", 0.9724, 0.5538, 0.588], ["O", 0.7375, 0.5856, 0.7375], ["O", 0.4191, 0.3933, 0.534], ["Ga", 0.8145, 0.1612, 0.8565], ["O", 0.0656, 0.9459, 0.7594], ["Ga", 0.6081, 0.5843, 0.931], ["Ga", 0.4851, 0.0313, 0.5181], ["O", 0.2843, 0.0471, 0.6359], ["O", 0.3353, 0.0743, 0.5343], ["O", 0.825, 0.8454, 0.8695], ["Zn", 0.0106, 0.4277, 0.6765], ["Ga", 0.8516, 0.0661, 0.5842], ["Ga", 0.4028, 0.7976, 0.7302], ["O", 0.939, 0.2709, 0.5237], ["Zn", 0.2779, 0.0072, 0.8926], ["O", 0.0961, 0.6859, 0.7834], ["O", 0.8034, 0.2621, 0.4592], ["O", 0.694, 0.4232, 0.5307], ["Ga", 0.0296, 0.5961, 0.8259], ["Ga", 0.0368, 0.2789, 0.5716], ["Zn", 0.2625, 0.6414, 0.6601], ["Ga", 0.6972, 0.6328, 0.6298], ["O", 0.8893, 0.3051, 0.676], ["O", 0.3835, 0.5525, 0.5924], ["Ga", 0.4086, 0.9366, 0.6521], ["Zn", 0.9708, 0.0205, 0.9522], ["O", 0.8443, 0.0208, 0.5294], ["Ga", 0.849, 0.4107, 0.5049], ["Ga", 0.5446, 0.4908, 0.5133], ["Zn", 0.7451, 0.8913, 0.8158], ["Ga", 0.8442, 0.4722, 0.7605], ["O", 0.2778, 0.2774, 0.8989], ["O", 0.1095, 0.6344, 0.4333], ["O", 0.5455, 0.9953, 0.6233], ["O", 0.8204, 0.0562, 0.7214], ["O", 0.0431, 0.7648, 0.5155], ["Ga", 0.3342, 0.6932, 0.499], ["Zn", 0.4863, 0.4501, 0.6309], ["Ga", 0.2968, 0.2331, 0.8443], ["O", 0.9492, 0.0135, 0.4594], ["Zn", 0.0445, 0.0932, 0.7929], ["O", 0.627, 0.1212, 0.9884], ["Ga", 0.7562, 0.4754, 0.8472], ["O", 0.6638, 0.4695, 0.628], ["Zn", 0.6064, 0.8039, 0.4927], ["O", 0.7249, 0.5963, 0.8871], ["O", 0.5845, 0.9098, 0.54], ["Ga", 0.5329, 0.0379, 0.83], ["O", 0.3915, 0.522, 0.6745], ["O", 0.9595, 0.3929, 0.6049], ["O", 0.8006, 0.9226, 0.6085], ["O", 0.5754, 0.1758, 0.514], ["O", 0.644, 0.6224, 0.4296], ["O", 0.9598, 0.4861, 0.4605], ["O", 0.7955, 0.9669, 0.9632], ["O", 0.1957, 0.3282, 0.5625], ["O", 0.7981, 0.3223, 0.8591], ["Ga", 0.1415, 0.7688, 0.5641], ["Ga", 0.0557, 0.6, 0.4967], ["Zn", 0.9798, 0.9585, 0.8611], ["O", 0.0108, 0.6628, 0.8764], ["O", 0.3094, 0.7761, 0.549], ["O", 0.059, 0.0357, 0.6772], ["O", 0.9379, 0.5339, 0.5327], ["O", 0.356, 0.7834, 0.6355], ["Ga", 0.8797, 0.1405, 0.4919], ["O", 0.378, 0.8729, 0.9816], ["O", 0.6905, 0.4927, 0.9654], ["O", 0.4834, 0.4922, 0.9071], ["Ga", 0.7562, 0.7481, 0.7168], ["O", 0.5081, 0.401, 0.7393], ["O", 0.8853, 0.0509, 0.8175], ["Ga", 0.9577, 0.9564, 0.7153], ["O", 0.6675, 0.0694, 0.864], ["O", 0.247, 0.046, 0.9497], ["Ga", 0.3808, 0.38, 0.9309], ["O", 0.3708, 0.6225, 0.8326], ["O", 0.2897, 0.7819, 0.4554], ["O", 0.4686, 0.2755, 0.9607], ["O", 0.1639, 0.2063, 0.8123], ["Ga", 0.2834, 0.4974, 0.8074], ["O", 0.129, 0.1359, 0.4305], ["O", 0.4791, 0.9249, 0.7047], ["O", 0.1185, 0.6331, 0.9778], ["O", 0.6157, 0.1422, 0.4278], ["O", 0.9101, 0.8041, 0.6968], ["Ga", 0.4453, 0.7581, 0.8112], ["O", 0.4983, 0.2661, 0.6163]]}, "definitions": "The barrier for holes is the channel's valence edge less the insulator's, and that for electrons is the insulator's conduction edge less the channel's. By our own rule, the glass's valence edge passes over one filled level for every 20 anions, which in oxides usually puts it 0.2 to 0.7 eV under the highest, and with nitrogen can put it further. Its conduction edge passes over up to as many empty levels that are spread over fewer than ten atoms.", "notes_on_the_results": {"why_null": "Most of this design's stacks have no gap, so charge can cross their interfaces and pin the line-up. The mean barriers are left null, as are those of each stack with no gap."}, "run_times": ["r²SCAN and HSE06 on the channel's crystal in our DFT code (8 atoms): 26 s on 16 vCPUs (Intel Xeon).", "melt, quench and vibrations of the glass with PET-MAD, 6 runs (131 atoms): 2,308 to 2,856 s each on 4 vCPUs (AMD EPYC).", "r²SCAN relaxation of the glass in our DFT code, 6 runs (131 atoms): 234 to 1,365 s each on 16 vCPUs (AMD EPYC, Intel Xeon).", "levels of the glass in our DFT code, once with HSE06 and twice with dielectric-dependent PBE0, 6 runs (131 atoms): 646 to 1,236 s each on 16 vCPUs (Intel Xeon).", "melt and quench of the insulator on the channel with PET-MAD, 10 runs (242 atoms): 723 to 1,331 s each on 16 vCPUs (AMD EPYC, Intel Xeon).", "r²SCAN relaxation of the stack in our DFT code, 10 runs (242 atoms): 180 to 331 s each on 16 vCPUs (AMD EPYC, Intel Xeon)."]}